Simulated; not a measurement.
{"property": "migration barrier of a dopant or an impurity", "host": "ZrO2", "host_structure": "monoclinic", "guest": "In", "defect": "interstitial In", "charge": 1, "unpaired_electrons": 0, "choice_of_charge": "A rough first look in r²SCAN tried the charges +3 and +1. This one was taken as the lowest of those over part of the gap. It needn't be the stable one at a given Fermi level.", "definition": "The highest point of the lowest path that was found on which the guest can travel without end in at least one direction, counted from the defect's lowest form (a form is a relaxed local minimum), at a fixed charge and spin. As for diffusion in equilibrium, the path needn't pass through that form, though a guest that starts there has to get out of it first. The guest may take a host atom's site while that atom stays beside it (within 3.3 Å for the lowest form, unless the path has a lower one, and about 4.7 Å on the way, or 0.3 Å more in the larger cell). It leaves out the energy to form the defect, and any trapping at others.", "method": "Plane-wave PAW DFT in our DFT code, on the host's r²SCAN lattice, with the supercell fixed and all atoms free. Forms were relaxed from many starts and joined by climbing-image elastic bands, in r²SCAN at 420 eV, in 96 sites with one mean-value k-point. The search then went on from its low forms and hops in 240 sites with the Γ point. In all it took 149 relaxations and 104 bands in r²SCAN. r²SCAN's barrier is from single points on the deciding structures, at 520 eV with one mean-value k-point. HSE06's adds to each of those the change from r²SCAN to HSE06 in the 96-site cell, where both relaxed the forms and the bands. HSE06 had no search of its own. The barrier has no spin polarisation. Single points at 420 eV, with the searches' k-points, then tested the lowest form and the highest saddle against r²SCAN's triplet and, if that lay under 2.5 eV above, against a start with opposite spins. Warnings about magnetism can come from those. A charged cell has a uniform background, and no correction, which would nearly cancel in a barrier. There is no zero-point, thermal, spin–orbit or added dispersion term.", "known_errors": "Against measured barriers of interstitials, r²SCAN missed 13 in covalent semiconductors, mostly silicon, by 0.11 eV on average (at worst 0.75 too low); 5 of H, Li and He in TiO₂, SnO₂ and In₂O₃ by 0.42 eV on average (at worst 1.15 too low); and 10 loosely measured ones, most in nitrides, by 0.43 eV on average (at worst 1.15 too low). HSE06 did about as well. None was of a halogen or in HfO₂, ZrO₂ or Al₂O₃, and a measured barrier can include trapping or be along a harder direction. The search can miss a lower form or path. A second one, with other random starts and twice the effort, moved 3 of 97 barriers by over 0.1 eV. VASP, on the same structures, came within 0.02 eV of 18 r²SCAN barriers of closed-shell defects in hosts with a gap, on average, and 0.11 at worst.", "migration_barrier_eV": {"r2SCAN": 2.11, "HSE06": 2.03}, "r2SCAN_barrier_is_for_travel": "within the (1 0 0) plane", "directions": {"about": "These are r²SCAN's as relaxed, and those by extent count from form A. Directions and planes are in the conventional cell, and stand for their equivalents, which together may span more dimensions than one path does. All but the lowest had a lighter search, and so are upper bounds.", "r2SCAN_barriers_by_extent_of_travel_eV": {"within the (1 0 0) plane": 2.1, "in all three dimensions": 2.16}}, "path": {"about": "Structures and energies here are r²SCAN's as relaxed, before the final single points, and energies count from form A. A letter stands for all of a form's copies by symmetry, and a hop may be taken either way. Up to five of the lowest forms are listed, with those on the path. Other atoms than those named may lie well off their sites.", "forms": {"A": {"r2SCAN_energy_eV": 0.0, "is": "In between the sites. Nearest to the guest are 2 O at 2.03 to 2.12 Å and 3 O at 2.33 to 2.50 Å."}, "B": {"r2SCAN_energy_eV": 0.38, "is": "In between the sites. Nearest to the guest are 4 O at 2.15 to 2.24 Å and 1 Zr at 2.63 Å."}, "C": {"r2SCAN_energy_eV": 0.46, "is": "In 0.8 Å from a site of Zr, with a displaced Zr atom 2.5 Å from it. Nearest to the guest are 3 O at 2.08 to 2.11 Å and 1 Zr at 2.54 Å."}, "D": {"r2SCAN_energy_eV": 0.93, "is": "In on a site of Zr, with a displaced Zr atom 3.0 Å from it. Nearest to the guest are 7 O at 2.08 to 2.43 Å."}, "E": {"r2SCAN_energy_eV": 0.96, "is": "In 0.3 Å from a site of Zr, with a displaced Zr atom 2.9 Å from it. Nearest to the guest are 7 O at 2.12 to 2.38 Å."}, "F": {"r2SCAN_energy_eV": 1.74, "is": "In between the sites. Nearest to the guest are 3 O at 2.06 to 2.13 Å and 1 O at 2.49 Å."}}, "hops": [{"hop": 1, "between": ["A", "C"], "largest_moves": "In by 3.9 Å and Zr by 1.8 Å", "r2SCAN_energies_along_it_eV": [0.0, 0.36, 0.4, 0.86, 1.81, 2.1, 1.81, 1.14, 0.46], "is_the_highest": true}, {"hop": 2, "between": ["C", "F"], "largest_moves": "In by 1.9 Å", "r2SCAN_energies_along_it_eV": [0.46, 0.63, 1.08, 1.77, 1.93, 1.82, 1.74]}, {"hop": 3, "between": ["A", "F"], "largest_moves": "Zr by 1.3 Å and In by 0.7 Å", "r2SCAN_energies_along_it_eV": [0.0, 0.31, 1.36, 1.94, 1.74]}], "a_sequence_of_hops_that_repeats": [1, 2, 3], "at_the_highest_saddle": "Nearest to the guest are 2 O at 2.03 to 2.12 Å and 1 O at 2.39 Å.", "in_HSE06": "Its value is from another path than this one, which comes close in r²SCAN."}, "r2SCAN_as_relaxed_by_sites_in_the_supercell_eV": {"96": 2.03, "240": 2.1, "96, for the larger cell's form and saddle": 2.13}, "structures": {"about": "The cells are the host's r²SCAN ones. The atoms are those within 4.5 Å of the guest, in Å from it, as r²SCAN relaxed them. The saddle needn't lie beside the lowest form.", "space_group": "P2_1/c (14)", "conventional_cell_ang": [[5.154, 0.0, 0.0], [0.0, 5.226, 0.0], [-0.872, 0.0, 5.259]], "supercell_ang": [[-3.41, 10.451, -10.518], [3.41, 10.451, 10.518], [14.59, 0.0, 5.259]], "lowest_form": ["In 0.00 0.00 0.00", "O 1.20 -1.61 -0.34", "O 0.88 1.26 -1.46", "O -1.84 -1.20 0.77", "O -1.19 -1.14 -1.84", "O 0.64 -0.66 2.32", "Zr -1.22 0.47 2.26", "O 0.00 2.17 1.60", "Zr -0.69 2.66 -0.42", "Zr 2.60 0.01 -1.12", "O -2.43 1.53 0.57", "Zr -0.69 -2.81 -0.54", "Zr -2.91 0.00 -0.90", "O -1.68 1.53 -2.12", "Zr -0.13 0.46 -3.22", "O 2.96 1.46 0.43", "Zr 1.89 -2.23 1.68", "O 1.62 -0.67 -2.91", "O 0.14 -3.31 1.36", "O 3.47 -1.07 0.64", "O 1.07 3.70 -0.21", "Zr 1.82 3.06 1.70", "O -2.21 -1.12 3.38", "O -0.36 1.05 4.09", "O 2.50 1.54 3.07", "O -4.09 -1.54 -0.23", "Zr -3.37 -2.20 1.73", "O 0.55 -4.21 -1.25", "O 3.50 1.54 -2.23", "O -2.23 -3.83 0.46"], "highest_saddle": ["In 0.00 0.00 0.00", "O -1.98 0.17 0.42", "O 0.55 0.33 2.02", "O 0.16 -2.15 1.04", "Zr 0.22 -1.49 -2.26", "O -1.36 -0.08 -2.39", "O 0.50 2.12 -1.70", "Zr 1.97 -1.37 1.42", "Zr -1.30 1.60 1.91", "O 2.10 -1.18 -1.66", "Zr 2.34 0.99 -1.49", "O 0.03 2.88 0.98", "O 3.28 -0.09 0.29", "Zr -3.00 1.00 -1.36", "O -2.33 2.57 0.06", "O 1.33 0.31 -3.33", "O -2.37 -2.77 0.15", "O -2.24 -0.09 2.99", "O 0.48 -3.37 -1.66", "O 2.89 2.44 0.01", "Zr -0.72 3.61 -0.94", "Zr -3.38 -1.23 1.27", "Zr -0.33 1.52 -3.62", "O 2.89 -2.86 0.13", "O -1.88 2.57 -2.58", "O 2.92 -0.18 2.94", "O -1.69 -2.66 -2.74", "Zr -1.08 -3.69 1.62", "O -4.14 -0.52 -0.65", "Zr 1.34 0.97 3.92", "O -0.41 2.13 3.69", "O 2.43 2.51 2.66"]}, "warnings_in_any_run_including_those_set_aside": {"cutoff_below_recommended": "The cutoff of 420 eV is below the recommended 500 eV.", "changed_orbitals": "An atom's p, d or f electrons moved to other orbitals or atoms between two SCF runs.", "neb_end_point": "The first end point is at least 0.202 eV higher than another geometry on the same side of the energy maximum, so the barrier from this end point is underestimated.", "neb_electronic_states": "The barrier may be based on energies from two different electronic states.", "lost_moment": "An atom or the cell lost its initial magnetic moment."}, "run_times": ["a first look at one charge, with several r²SCAN relaxations side by side, in our DFT code (97 atoms): 175 s on 16 vCPUs (AMD EPYC).", "a stretch of the search, which is many r²SCAN relaxations and elastic bands, in our DFT code, 3 runs (97 to 241 atoms): 6,039 to 6,579 s each on 16 vCPUs (AMD EPYC).", "r²SCAN single point, in our DFT code, 2 runs (97 atoms): 24 s each on 16 vCPUs (AMD EPYC).", "r²SCAN single point, at the higher cutoff and on the finer mesh, in our DFT code, 7 runs (241 atoms): 68 to 89 s each on 16 vCPUs (AMD EPYC).", "relaxations in r²SCAN and then in HSE06, in our DFT code (97 atoms): 126 s on 16 vCPUs (AMD EPYC).", "elastic bands in r²SCAN and then in HSE06, with their ends' relaxations, in our DFT code, 6 runs (97 atoms): 327 to 944 s each on 16 vCPUs (AMD EPYC).", "HSE06 single point, in our DFT code (97 atoms): 86 s on 16 vCPUs (AMD EPYC).", "r²SCAN single points that test a closed shell against spin-polarised states, in our DFT code (241 atoms): 321 s on 16 vCPUs (AMD EPYC).", "r²SCAN and HSE06 single points that test a closed shell against spin-polarised states, in our DFT code, 2 runs (97 atoms): 400 to 461 s each on 16 vCPUs (AMD EPYC)."]}